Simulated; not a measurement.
{"series": "Ions by the loss of SiH3 from Te(SiH3)X, in the gas", "what_changes": "the ligand X", "about": "These values are gathered from the members' own records, and the series may have further members that aren't given here. A pair of members is compared in the methods that have both. The methods disagree on it if two put it in opposite orders, each by more than any stated margin, and it's otherwise too close to tell if one is within that margin. Signs are counted likewise. A percentage is null where the mean size is within the margin. Agreement between methods doesn't show that they're right.", "quantities": [{"quantity": "the threshold at 0 K of dissociative attachment, with the electron on what is lost, in eV", "methods_and_checks": ["A threshold is the least energy that an electron has to bring for the parts at rest, with no barrier or resonance calculated, and a negative one means that the step gives out energy. Single points in PySCF, in a triple-zeta basis with diffuse functions (quadruple zeta for CCSD(T)), on ωB97X-D3(BJ) structures, with a shared spin–orbit shift and, unless the value is vertical, zero-point energy. A member may never have been made. Each ion has the lowest form that any start reached. Other isomers weren't searched for, and may lie lower. Thresholds of attachment aren't checked against measurements."], "members": [{"member": "e⁻ + TeH(SiH3) → TeH + SiH3⁻ (X = H)", "ωB97M-V": 1.18, "PBE0-D3(BJ)": 1.31, "r²SCAN-D4": 1.25, "B2GP-PLYP-D3(BJ)": 1.38, "CCSD(T)": 1.21}, {"member": "e⁻ + TeMe(SiH3) → TeMe + SiH3⁻ (X = Me)", "ωB97M-V": 1.14, "PBE0-D3(BJ)": 1.27, "r²SCAN-D4": 1.2, "B2GP-PLYP-D3(BJ)": 1.35, "CCSD(T)": 1.18}, {"member": "e⁻ + Te(SiH3)2 → Te(SiH3) + SiH3⁻ (X = SiH3, silyl)", "ωB97M-V": 1.23, "PBE0-D3(BJ)": 1.36, "r²SCAN-D4": 1.28, "B2GP-PLYP-D3(BJ)": 1.45, "CCSD(T)": 1.27}, {"member": "e⁻ + Te(SiH3)Cl → TeCl + SiH3⁻ (X = Cl)", "ωB97M-V": 1.07, "PBE0-D3(BJ)": 1.18, "r²SCAN-D4": 1.11, "B2GP-PLYP-D3(BJ)": 1.28, "CCSD(T)": 1.11}], "agreement": {"margin": 0.05, "all methods": {"on_each_member's_sign": {"agree": 4, "disagree": 0}, "on_each_pair's_order": {"agree": 4, "disagree": 0, "too_close_to_tell": 2}}, "PBE0-D3(BJ) against ωB97M-V": {"on_each_member's_sign": {"agree": 4, "disagree": 0}, "on_each_pair's_order": {"agree": 4, "disagree": 0, "too_close_to_tell": 2}, "mean_difference": 0.125, "mean_absolute_difference_as_percent_of_the_mean_size": 10.8, "mean_absolute_difference_in_changes_between_members_as_percent_of_their_mean_size": 11.5}, "r²SCAN-D4 against ωB97M-V": {"on_each_member's_sign": {"agree": 4, "disagree": 0}, "on_each_pair's_order": {"agree": 4, "disagree": 0, "too_close_to_tell": 2}, "mean_difference": 0.055, "mean_absolute_difference_as_percent_of_the_mean_size": 4.8, "mean_absolute_difference_in_changes_between_members_as_percent_of_their_mean_size": 19.2}, "B2GP-PLYP-D3(BJ) against ωB97M-V": {"on_each_member's_sign": {"agree": 4, "disagree": 0}, "on_each_pair's_order": {"agree": 4, "disagree": 0, "too_close_to_tell": 2}, "mean_difference": 0.21, "mean_absolute_difference_as_percent_of_the_mean_size": 18.2, "mean_absolute_difference_in_changes_between_members_as_percent_of_their_mean_size": 11.5}, "CCSD(T) against ωB97M-V": {"on_each_member's_sign": {"agree": 4, "disagree": 0}, "on_each_pair's_order": {"agree": 4, "disagree": 0, "too_close_to_tell": 2}, "mean_difference": 0.0375, "mean_absolute_difference_as_percent_of_the_mean_size": 3.2, "mean_absolute_difference_in_changes_between_members_as_percent_of_their_mean_size": 5.8}}}, {"quantity": "the threshold at 0 K of dissociative ionisation, in eV", "methods_and_checks": ["A threshold is the least energy that an electron has to bring for the parts at rest, with no barrier or resonance calculated, and a negative one means that the step gives out energy. Single points in PySCF, in a triple-zeta basis with diffuse functions (quadruple zeta for CCSD(T)), on ωB97X-D3(BJ) structures, with a shared spin–orbit shift and, unless the value is vertical, zero-point energy. A member may never have been made. Each ion has the lowest form that any start reached. Other isomers weren't searched for, and may lie lower. The check that follows covers only the members that are marked as within it. On 16 measured thresholds of dissociative ionisation (of halomethanes, three hydrides and three carbonyls), ωB97M-V is off by a mean of 0.25 eV (2.1%), which passes the limit of 3% that was set beforehand, as do its trends."], "members": [{"member": "e⁻ + TeH(SiH3) → TeH⁺ + SiH3 + 2 e⁻ (X = H)", "ωB97M-V": 11.7, "PBE0-D3(BJ)": 11.69, "r²SCAN-D4": 11.58, "B2GP-PLYP-D3(BJ)": 11.61, "CCSD(T)": 11.59}, {"member": "e⁻ + TeMe(SiH3) → TeMe⁺ + SiH3 + 2 e⁻ (X = Me)", "ωB97M-V": 10.95, "PBE0-D3(BJ)": 10.91, "r²SCAN-D4": 10.78, "B2GP-PLYP-D3(BJ)": 10.89, "CCSD(T)": 10.89}, {"member": "e⁻ + Te(SiH3)2 → Te(SiH3)⁺ + SiH3 + 2 e⁻ (X = SiH3, silyl)", "ωB97M-V": 11.21, "PBE0-D3(BJ)": 11.19, "r²SCAN-D4": 11.07, "B2GP-PLYP-D3(BJ)": 11.16, "CCSD(T)": 11.15}, {"member": "e⁻ + Te(SiH3)Cl → TeCl⁺ + SiH3 + 2 e⁻ (X = Cl)", "ωB97M-V": 11.41, "PBE0-D3(BJ)": 11.33, "r²SCAN-D4": 11.16, "B2GP-PLYP-D3(BJ)": 11.33, "CCSD(T)": 11.33}], "agreement": {"margin": 0.05, "all methods": {"on_each_member's_sign": {"agree": 4, "disagree": 0}, "on_each_pair's_order": {"agree": 6, "disagree": 0}}, "PBE0-D3(BJ) against ωB97M-V": {"on_each_member's_sign": {"agree": 4, "disagree": 0}, "on_each_pair's_order": {"agree": 6, "disagree": 0}, "mean_difference": -0.0375, "mean_absolute_difference_as_percent_of_the_mean_size": 0.3, "mean_absolute_difference_in_changes_between_members_as_percent_of_their_mean_size": 9.4}, "r²SCAN-D4 against ωB97M-V": {"on_each_member's_sign": {"agree": 4, "disagree": 0}, "on_each_pair's_order": {"agree": 6, "disagree": 0}, "mean_difference": -0.17, "mean_absolute_difference_as_percent_of_the_mean_size": 1.5, "mean_absolute_difference_in_changes_between_members_as_percent_of_their_mean_size": 17.1}, "B2GP-PLYP-D3(BJ) against ωB97M-V": {"on_each_member's_sign": {"agree": 4, "disagree": 0}, "on_each_pair's_order": {"agree": 6, "disagree": 0}, "mean_difference": -0.07, "mean_absolute_difference_as_percent_of_the_mean_size": 0.6, "mean_absolute_difference_in_changes_between_members_as_percent_of_their_mean_size": 5.7}, "CCSD(T) against ωB97M-V": {"on_each_member's_sign": {"agree": 4, "disagree": 0}, "on_each_pair's_order": {"agree": 6, "disagree": 0}, "mean_difference": -0.0775, "mean_absolute_difference_as_percent_of_the_mean_size": 0.7, "mean_absolute_difference_in_changes_between_members_as_percent_of_their_mean_size": 6.9}}}, {"quantity": "the threshold at 0 K of dissociative attachment, with the electron on what remains, in eV", "methods_and_checks": ["A threshold is the least energy that an electron has to bring for the parts at rest, with no barrier or resonance calculated, and a negative one means that the step gives out energy. Single points in PySCF, in a triple-zeta basis with diffuse functions (quadruple zeta for CCSD(T)), on ωB97X-D3(BJ) structures, with a shared spin–orbit shift and, unless the value is vertical, zero-point energy. A member may never have been made. Each ion has the lowest form that any start reached. Other isomers weren't searched for, and may lie lower. Thresholds of attachment aren't checked against measurements."], "members": [{"member": "e⁻ + TeH(SiH3) → TeH⁻ + SiH3 (X = H)", "ωB97M-V": 0.66, "PBE0-D3(BJ)": 0.64, "r²SCAN-D4": 0.53, "B2GP-PLYP-D3(BJ)": 0.69, "CCSD(T)": 0.59}, {"member": "e⁻ + TeMe(SiH3) → TeMe⁻ + SiH3 (X = Me)", "ωB97M-V": 0.97, "PBE0-D3(BJ)": 0.98, "r²SCAN-D4": 0.86, "B2GP-PLYP-D3(BJ)": 1.0, "CCSD(T)": 0.89}, {"member": "e⁻ + Te(SiH3)2 → Te(SiH3)⁻ + SiH3 (X = SiH3, silyl)", "ωB97M-V": 0.35, "PBE0-D3(BJ)": 0.33, "r²SCAN-D4": 0.19, "B2GP-PLYP-D3(BJ)": 0.39, "CCSD(T)": 0.27}, {"member": "e⁻ + Te(SiH3)Cl → TeCl⁻ + SiH3 (X = Cl)", "ωB97M-V": 0.22, "PBE0-D3(BJ)": 0.24, "r²SCAN-D4": 0.14, "B2GP-PLYP-D3(BJ)": 0.25, "CCSD(T)": 0.16}], "agreement": {"margin": 0.05, "all methods": {"on_each_member's_sign": {"agree": 4, "disagree": 0}, "on_each_pair's_order": {"agree": 5, "disagree": 0, "too_close_to_tell": 1}}, "PBE0-D3(BJ) against ωB97M-V": {"on_each_member's_sign": {"agree": 4, "disagree": 0}, "on_each_pair's_order": {"agree": 6, "disagree": 0}, "mean_difference": -0.0025, "mean_absolute_difference_as_percent_of_the_mean_size": 3.2, "mean_absolute_difference_in_changes_between_members_as_percent_of_their_mean_size": 5.9}, "r²SCAN-D4 against ωB97M-V": {"on_each_member's_sign": {"agree": 4, "disagree": 0}, "on_each_pair's_order": {"agree": 5, "disagree": 0, "too_close_to_tell": 1}, "mean_difference": -0.12, "mean_absolute_difference_as_percent_of_the_mean_size": 21.8, "mean_absolute_difference_in_changes_between_members_as_percent_of_their_mean_size": 10.2}, "B2GP-PLYP-D3(BJ) against ωB97M-V": {"on_each_member's_sign": {"agree": 4, "disagree": 0}, "on_each_pair's_order": {"agree": 6, "disagree": 0}, "mean_difference": 0.0325, "mean_absolute_difference_as_percent_of_the_mean_size": 5.9, "mean_absolute_difference_in_changes_between_members_as_percent_of_their_mean_size": 1.2}, "CCSD(T) against ωB97M-V": {"on_each_member's_sign": {"agree": 4, "disagree": 0}, "on_each_pair's_order": {"agree": 6, "disagree": 0}, "mean_difference": -0.0725, "mean_absolute_difference_as_percent_of_the_mean_size": 13.2, "mean_absolute_difference_in_changes_between_members_as_percent_of_their_mean_size": 2.7}}}]}